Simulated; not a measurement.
{"formula": "Ba4TiAs4", "space_group": "P-43n", "property": "band gap under pressure", "method": {"name": "r²SCAN+rVV10, from cells of slightly less and more volume with the shape and atoms relaxed, at 0 K", "program": "dft", "known_error": "In our tests of r²SCAN on nine mostly stiff crystals without moments, the gap's dE/d ln V was on average 1.0 eV from the measured one and its dE/dP 7 meV per GPa, though a soft crystal's error per GPa can be many times that."}, "notes": ["The remaining notes are on the crystal's structure and ground state.", "The gap in r²SCAN+rVV10 is typically 20 to 30% too narrow, by our tests."], "values": {"gap_slope_with_pressure_meV_per_GPa": -27.3, "gap_slope_with_log_volume_eV": 1.14, "least_direct_gap_slope_with_log_volume_eV": 1.14, "hydrostatic_bulk_modulus_GPa": 41.9}, "structure": {"cell": {"a": 13.456}, "sites": [["Ba", "8e", 0.1485, 0.1485, 0.1485], ["Ba", "24i", 0.0924, 0.3515, 0.8635], ["Ti", "2a", 0, 0, 0], ["Ti", "6c", 0.25, 0.5, 0], ["As", "8e", 0.394, 0.394, 0.394], ["As", "24i", 0.105, 0.3513, 0.612]], "relaxed_in": "r²SCAN+rVV10", "starting_structure": "a measured one from the Crystallography Open Database"}, "ground_state": {"method": "r²SCAN+rVV10", "program": "dft", "energy_above_hull_meV_per_atom": 0, "band_gap_eV": 1.28, "magnetic_order": "none"}, "notes_on_the_results": {"notes": ["With 2% less and more volume (steps of 0.02 in ln V), and the shape and atoms relaxed, the pressure changes by +0.88 and −0.80 GPa, which is a bulk modulus of 41.9 GPa.", "The r²SCAN+rVV10 gap changes by −24 meV when squeezed and by +22 meV when stretched, so dE/d ln V is 1.14 eV and dE/dP is −27.3 meV per GPa.", "The gap stays direct, so the least direct gap has nearly the same slope."]}, "run_times": {"this_property": ["r²SCAN+rVV10 relaxation in a fixed cell, 3 runs (72 atoms, 3×3×3 k-mesh): from 83 s (3 steps) to 2.3 min (4 steps) on 16 vCPUs (AMD EPYC), summing to 5.2 min.", "r²SCAN+rVV10 single point with band energies, 5 runs (72 atoms, 4 k-points, bands at 20 k-points): 2.2 to 4.1 min each on 16 vCPUs, summing to 16 min.", "Together these used 5.6 vCPU-hours."]}}